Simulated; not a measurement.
{"formula": "MoMnRuAl", "space_group": "F-43m", "property": "Mössbauer parameters", "of": {"nucleus": "99Ru"}, "method": {"name": "r²SCAN", "program": "dft", "known_error": "In our tests its isomer shifts missed 11 measured ones by 0.06 mm/s on average, of a range of 1.9."}, "notes": ["The parameters are for atoms at rest. Velocities are for the γ ray of 89.4 keV. The coupling is eQVzz, for the excited level's tabulated quadrupole moment Q of +231 mb (Stone, IAEA, INDC(NDS)-0833, 2021).", "The hyperfine field rests on the calculated magnetic order, leaves out its orbital and dipolar parts, which can be as large, and isn't given as a value. In our tests on two oxides, with parallel spins, it was 0.9 and 2.9 times the measured one.", "The isomer shift is against Ru metal, from the density at the nucleus by a straight line that is fitted to the measured shifts of 11 sites. Four of those are complex ions, which we calculated in salts of our own choice. We haven't compared this nucleus's calculated couplings with measured ones.", "The gradients are those of the magnetic state, whose order, uneven filling of the orbitals or slight distortion can give a site a gradient or an asymmetry that the structure's symmetry forbids.", "The remaining notes are on the crystal's structure and ground state.", "r²SCAN can give a metal moments that are too large, or that the real one lacks, and can choose the wrong order."], "structure": {"cell": {"a": 6.089}, "sites": [["Mo", "4a", 0, 0, 0], ["Mn", "4c", 0.25, 0.25, 0.25], ["Ru", "4d", 0.75, 0.75, 0.75], ["Al", "4b", 0.5, 0.5, 0.5]], "relaxed_in": "r²SCAN", "starting_structure": "a calculated one from the Open Quantum Materials Database"}, "values": {"sites": {"Ru": {"isomer_shift_mm_per_s": -0.08, "quadrupole_coupling_mm_per_s": 0.09, "Vzz_1e21_V_per_m2": 1.1, "asymmetry": 0, "Vzz_axis": "along ⟨100⟩", "contact_hyperfine_field_T": null}}}, "ground_state": {"method": "r²SCAN", "program": "dft", "energy_above_hull_meV_per_atom": 165, "magnetic_order": "antiferromagnetic"}, "notes_on_the_results": {"notes": ["At Ru the calculation gives a contact hyperfine field of size 14.3 T.", "By Löwdin's projections, Ru's d orbitals hold 7.40 electrons, and dxy + dx²−y² − (dxz + dyz)/2 − dz² is +0.03, with z along the axis of Vzz. These counts move charge from anions to cations, so they compare only between sites with like neighbours, and to about 0.03 electron. A positive imbalance makes Vzz more positive, but uneven p orbitals, which aren't counted, often outweigh it.", "The structure's symmetry would allow no gradient at Ru, but the magnetic order, or a distortion too slight to be shown, breaks that symmetry."]}, "run_times": {"this_property": ["r²SCAN single point with electric field gradients, 2 runs (8 atoms, spin-polarised): 54 s (1,694 k-points) and 70 s (3,528 k-points) on 16 vCPUs (AMD EPYC).", "r²SCAN single point (8 atoms, 768 k-points, spin-polarised): 1.9 min on 4 vCPUs (Intel Xeon).", "Together these used 41 vCPU-minutes."]}}